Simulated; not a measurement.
{"formula": "Pd4InSe8", "space_group": "F-43m", "property": "Bader charges", "method": {"name": "r²SCAN, with Bader's analysis of the density", "program": "our DFT code", "known_error": "In our tests on over 100 crystals, our DFT code's and VASP's mean charges of an element differed by 0.01 e in the median, and by about 0.3 e at most, in perchlorates, where our DFT code's match a calculation with all the electrons."}, "notes": ["Sites are numbered by element in the order of the structure's list, and are given only where an element's atoms differ by 0.05 e or more.", "A Bader charge is not an oxidation state: in a salt it's usually smaller, and in an alloy it also counts how the atoms share the space.", "Our own script averages the atoms' charges, and gives any maximum of the density on a bond between two like atoms of a non-metal or metalloid to those atoms.", "Electrons between the atoms, as in an electride, count as an atom's unless the density has a maximum there."], "structure": {"cell": {"a": 10.72}, "sites": [["Pd", "16e", 0.3817, 0.3817, 0.3817], ["In", "4a", 0, 0, 0], ["Se", "16e", 0.1406, 0.1406, 0.1406], ["Se", "16e", 0.6145, 0.6145, 0.6145]], "relaxed_in": "r²SCAN", "starting_structure": "a calculated one from the Alexandria database"}, "values": {"mean_charges_e": {"Pd": 0.32, "In": 1.04, "Se": -0.29}, "charges_of_unlike_sites_e": {"Se1": -0.42, "Se2": -0.16}, "mean_basin_volumes_Å3": {"Pd": 16.1, "In": 22.8, "Se": 27.6}}, "ground_state": {"method": "r²SCAN", "program": "our DFT code", "energy_above_hull_meV_per_atom": 85, "magnetic_order": "none"}, "run_times": {"this_property": ["Our DFT code, r²SCAN single point with Bader charges (13 atoms, 7×7×7 k-mesh): 53 s on 4 vCPUs (Intel Xeon)."]}}